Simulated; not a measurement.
{"formula": "NbTe2", "space_group": "Fmm2", "property": "Bader charges", "method": {"name": "r²SCAN+rVV10, with Bader's analysis of the density", "program": "our DFT code", "known_error": "In our tests on over 100 crystals, our DFT code's and VASP's mean charges of an element differed by 0.01 e in the median, and by about 0.3 e at most, in perchlorates, where our DFT code's match a calculation with all the electrons."}, "notes": ["A Bader charge is not an oxidation state: in a salt it's usually smaller, and in an alloy it also counts how the atoms share the space.", "Our own script averages the atoms' charges, and gives any maximum of the density on a bond between two like atoms of a non-metal or metalloid to those atoms.", "Electrons between the atoms, as in an electride, count as an atom's unless the density has a maximum there.", "The values leave out spin–orbit coupling.", "The remaining notes are on the crystal's structure and ground state.", "r²SCAN+rVV10 can give a metal moments that are too large, or that the real one lacks, and can choose the wrong order."], "caution": "The crystal's structure or ground state is in some doubt; see the notes after the results.", "values": {"mean_charges_e": {"Nb": 1.21, "Te": -0.61}, "mean_basin_volumes_Å3": {"Nb": 16.0, "Te": 34.1}}, "structure": {"cell": {"a": 3.721, "b": 14.172, "c": 6.39}, "sites": [["Nb", "4a", 0, 0, 0], ["Te", "8c", 0, 0.1285, 0.3344]], "relaxed_in": "r²SCAN+rVV10", "starting_structure": "a calculated one from the Alexandria database"}, "ground_state": {"method": "r²SCAN+rVV10", "program": "our DFT code", "energy_above_hull_meV_per_atom": 11, "magnetic_order": "ferromagnetic", "kind_of_order_is_decided_in_this_method": false}, "notes_on_the_results": {"notes": ["The remaining notes are on the crystal's structure and ground state.", "The crystal lies 11 meV per atom above another structure of this formula, a measured one (COD 2310357) in space group C2/m.", "The magnetic order is undecided, since the lowest states are too close to rank with confidence."]}, "run_times": {"this_property": ["Our DFT code, r²SCAN+rVV10 single point with Bader charges (3 atoms, 3,200 k-points, spin-polarised): 84 s on 16 vCPUs (Intel Xeon)."]}}